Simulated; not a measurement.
{"formula": "C12H14O4S3", "space_group": "P-1", "property": "Bader charges", "method": {"name": "r²SCAN+rVV10, with Bader's analysis of the density", "program": "our DFT code", "known_error": "In our tests on over 100 crystals, our DFT code's and VASP's mean charges of an element differed by 0.01 e in the median, and by about 0.3 e at most, in perchlorates, where our DFT code's match a calculation with all the electrons."}, "notes": ["Sites are numbered by element in the order of the structure's list, and are given only where an element's atoms differ by 0.05 e or more.", "A Bader charge is not an oxidation state: in a salt it's usually smaller, and in an alloy it also counts how the atoms share the space.", "Our own script averages the atoms' charges, and gives any maximum of the density on a bond between two like atoms of a non-metal or metalloid to those atoms.", "The remaining notes are on the crystal's structure and ground state.", "In a crystal of molecules, the gap in r²SCAN+rVV10 was typically 35 to 45% narrower than by G₀W₀ in our tests."], "values": {"mean_charges_e": {"C": -0.09, "H": 0.07, "O": -1.38, "S": 1.87}, "charges_of_unlike_sites_e": {"C1": -0.16, "C2": -0.01, "C3": -0.15, "C4": -0.01, "C5": -0.38, "C6": 0.02, "C7": -0.02, "C8": -0.23, "C9": -0.02, "C10": 0.02, "C11": -0.16, "C12": -0.02, "H1": 0.13, "H2": 0.04, "H3": 0.12, "H4": 0.01, "H5": 0.13, "H6": 0.04, "H7": 0.1, "H8": 0.04, "H9": 0.06, "H10": 0.09, "H11": 0.13, "H12": 0.06, "H13": 0.06, "H14": 0.0, "S1": 2.64, "S2": 2.65, "S3": 0.32}, "mean_basin_volumes_Å3": {"C": 10.2, "H": 6.3, "O": 17.7, "S": 13.0}}, "structure": {"cell": {"a": 7.171, "b": 8.544, "c": 11.456, "alpha": 83.34, "beta": 90.24, "gamma": 68.6}, "sites": [["C", "2i", 0.0379, 0.0314, 0.1547], ["C", "2i", 0.1648, 0.0228, 0.2631], ["C", "2i", 0.177, 0.293, 0.7253], ["C", "2i", 0.2112, 0.5493, 0.598], ["C", "2i", 0.2021, 0.1285, 0.7126], ["C", "2i", 0.2157, 0.3829, 0.6202], ["C", "2i", 0.2505, 0.6078, 0.4871], ["C", "2i", 0.266, 0.2794, 0.5281], ["C", "2i", 0.2944, 0.5052, 0.3963], ["C", "2i", 0.3047, 0.3395, 0.416], ["C", "2i", 0.3149, 0.3312, 0.9482], ["C", "2i", 0.4786, 0.3783, 0.8883], ["H", "2i", 0.0112, 0.1476, 0.0944], ["H", "2i", 0.0922, 0.1291, 0.3122], ["H", "2i", 0.1016, 0.9226, 0.1068], ["H", "2i", 0.1962, 0.9042, 0.3207], ["H", "2i", 0.1803, 0.6294, 0.6673], ["H", "2i", 0.2504, 0.7354, 0.4718], ["H", "2i", 0.2594, 0.4002, 0.0234], ["H", "2i", 0.3076, 0.0291, 0.2349], ["H", "2i", 0.3236, 0.5542, 0.3097], ["H", "2i", 0.3421, 0.2599, 0.3462], ["H", "2i", 0.3611, 0.1957, 0.9763], ["H", "2i", 0.426, 0.5123, 0.8532], ["H", "2i", 0.3967, 0.6492, 0.0482], ["H", "2i", 0.536, 0.3023, 0.8168], ["O", "2i", 0.0147, 0.5693, 0.8234], ["O", "2i", 0.0375, 0.6892, 0.0896], ["O", "2i", 0.3041, 0.8079, 0.7546], ["O", "2i", 0.3079, 0.9639, 0.9241], ["S", "2i", 0.0951, 0.3878, 0.8559], ["S", "2i", 0.2105, 0.9535, 0.8163], ["S", "2i", 0.2698, 0.0781, 0.5732]], "relaxed_in": "r²SCAN+rVV10", "starting_structure": "a measured one from the Crystallography Open Database"}, "ground_state": {"method": "r²SCAN+rVV10", "program": "our DFT code", "energy_above_hull_meV_per_atom": 204, "magnetic_order": "none"}, "notes_on_the_results": {"notes": ["The remaining notes are on the crystal's structure and ground state.", "Its volume ends 7% smaller than in the measured structure from which it began. The calculation leaves out thermal and zero-point expansion."]}, "run_times": {"this_property": ["Our DFT code, r²SCAN+rVV10 single point with Bader charges (66 atoms, 80 k-points): 46 s on 16 vCPUs (AMD EPYC)."]}}